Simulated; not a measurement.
{"property": "XPS core-level shifts at a defect", "host": "silicon", "formula": "Si", "space_group": "Fd-3m", "defect": "N on a site of Si next to Pt on a site of Si", "symbol": "N_Si–Pt_Si(+1)", "charge": 1, "series": ["Core-level shifts of N in silicon", "Core-level shifts of the host's atoms around a guest on a site of Si next to Pt on a site of Si in silicon"], "method": "Every value is calculated by DFT, and not measured, in the plane-wave PAW program VASP 6.6.1. The cell has 216 sites, on a lattice from r²SCAN in our DFT code, with one mean-value k-point, a cutoff of 410 eV and the PAW files N, Pt and Si_GW. The start is the lowest state of this charge in an earlier search of many sites, shapes and spins, in r²SCAN and HSE06. Its relaxation is in the meta-GGA r²SCAN, as a closed shell. That state's bonds, charges and core levels are used to choose at most three atoms, within 5.5 Å of the defect. On that structure, r²SCAN, the screened hybrid HSE06 and the GGA PBEsol give each one's binding energy as the difference of two total energies (ΔSCF), without and with a whole core hole. Its electron leaves the cell, the valence electrons relax, and the atoms and the other core electrons are held. The hole has no spin, and there is no spin–orbit coupling. Such an energy holds a constant of the PAW file, so only its shift is given, from a reference in the same supercell. Our own code aligns each cell with the perfect one by its far atoms' core levels, and takes out the potential of a charged defect's images, as Kumagai and Oba's point charges (Phys. Rev. B 89, 195205) in the crystal's calculated static permittivity. The warm-ups start from neutral atoms' density, which in a charged cell draws a harmless warning from VASP's mixer (BRMIX).", "definitions": "A positive shift is to a higher binding energy. It's that between two peaks of one sample, with one Fermi level, in the limit of few defects. A defect that moves the Fermi level also moves all the peaks together, which isn't counted. A charged defect's own potential is counted, with no screening by free carriers or by a nearby defect of the other sign. The initial-state part is from the Kohn–Sham core level in the ground state, and the screening part is the rest, which is negative where the electrons screen the hole better than at the reference. The final state is the one that an SCF with a closed shell reached, and there are no satellites, widths or intensities. Few atoms lie beside a dilute defect, so a shift doesn't show that its peak could be seen. A small v is a vacancy.", "lab_check": "This method missed its lab check, whose mark was a mean miss of 25%. On 36 shifts of a host's atom with one or two known bonds changed, r²SCAN's mean miss was 0.63 eV, or 56% of the measured shifts' mean size (59% in HSE06 and 52% in PBEsol). Of the 34 that were measured at 0.3 eV or more, it gave 33 the right sign and 1 almost no shift, but it gave the smaller shift of Si–H in silicon the wrong sign. All are lines of O, C, Si, Ge or As, so no metal's line was checked, and none was measured at a lone defect in a bulk crystal. They are of the same bond at a surface, at an interface or in a film, where its strain, screening and charge differ. Our shift was too large in 13 of the 14 where our defect was charged (mostly O–H), and too small in 15 of the 22 where it was neutral. On 6 shifts between two forms of a guest, mostly in heavily doped or implanted samples, r²SCAN's mean miss was 2.55 eV (89%), with every sign right. Most of that miss is from two shifts in SiO₂ between forms of opposite charge, which it made about 2.5 times too large.", "known_error": "In our tests in r²SCAN, a cell about twice as large moved 35 shifts at 16 charged defects by a mean 0.02 eV (1.5% of their mean size) and at most 0.08, and 12 shifts at 6 neutral ones by a mean 0.04 eV (6%) and at most 0.15, at a deep defect in silicon. A cutoff of 600 eV with harder PAW files for the light elements moved 20 shifts by a mean 0.01 eV (0.7%). Like atoms' core levels in the perfect cells differ by up to 0.04 eV, and mostly by under 0.01, so a shift of under 0.1 eV means little. Searching 61 defects again, with three times the random moves, found a lower state at 7 of their 183 stable charges (4%).", "notes": ["Of the reference Pt_Si(0): In the search for starts, another spin was too close to this closed shell to tell which is lower.", "With one k-point, atoms that should be alike beside a deep defect in silicon can differ in their places and shifts, and the most shifted of them is the one given. ", "In our tests on a few gas molecules, the frozen core of this PAW file for Si made Si 2p shifts about 10% larger than all-electron ΔSCF's in PySCF with bonds to F or Cl, and about 20% with bonds to O."], "lines": [{"line": "N 1s", "atom": "N1", "which": "the defect's own N", "neighbours_in_r²SCAN": "3 Si at 1.90 Å and 1 Pt at 2.43 Å", "against": "the line of N_Si(-1) in the same crystal", "shift_eV": {"r²SCAN": 1.42, "HSE06": 1.48, "PBEsol": 1.32}, "agreement_between_methods": "The three methods agree on the sign. They span 0.16 eV, or 11% of their mean size.", "parts_in_r²SCAN_eV": {"initial_state": 1.57, "screening": -0.15}, "alignment_and_images_included_in_r²SCAN_eV": 0.41, "reference_sites_in_r²SCAN": [{"neighbours": "3 Si at 1.83 Å"}]}, {"line": "Pt 4f", "atom": "Pt2", "which": "the defect's own Pt", "neighbours_in_r²SCAN": "3 Si at 2.35 to 2.36 Å and 1 N at 2.43 Å", "against": "the line of Pt_Si(0) in the same crystal", "no_value": {"r²SCAN": "With the core hole, the far atoms feel about half of the usual charge or less, by a rough test of ours. So unless a filled defect level is only polarised, the valence band may have given the defect much of an electron, leaving a hole spread over the cell, whose energy this cell can't give."}}, {"line": "Si 2p", "atom": "Si4", "which": "the Si whose bonds the defect changes most, or one of several such, which is on or near a site of its own, 1.9 Å from the nearest part of the defect", "neighbours_in_r²SCAN": "1 N at 1.90 Å and 3 Si at 2.38 to 2.42 Å", "against": "the line of Si in the perfect crystal", "shift_eV": {"r²SCAN": 1.27, "HSE06": 1.32, "PBEsol": 1.16}, "agreement_between_methods": "The three methods agree on the sign. They span 0.16 eV, or 13% of their mean size.", "parts_in_r²SCAN_eV": {"initial_state": 1.23, "screening": 0.04}, "alignment_and_images_included_in_r²SCAN_eV": 0.17, "reference_sites_in_r²SCAN": [{"neighbours": "4 Si at 2.36 Å"}]}], "structure_in_r²SCAN": {"shape": "One N lies 0.40 Å from a 4-fold site of Si, with 3 Si at 1.90 Å and 1 Pt at 2.43 Å. One Pt lies 0.33 Å from a 4-fold site of Si, with 3 Si at 2.35 to 2.36 Å and 1 N at 2.43 Å. Those two atoms are 2.43 Å apart.", "largest_force_eV_per_Å": 0.02, "triplet_above_the_closed_shell_at_this_structure_and_k_point_eV": 0.57, "nearest_and_most_shifted_atoms": {"columns": "atom, x, y and z (Å from the defect's middle), and initial-state shift (eV; N 1s, Pt 4f and Si 2p) from its own site in the perfect crystal, or for one of the defect's own atoms from its reference", "rows": ["N1 -0.707 0.693 0.707 +1.57", "Pt2 0.707 -0.693 -0.707 +0.21", "Si3 -1.701 -0.585 1.701 +1.19", "Si4 0.580 1.690 1.695 +1.23", "Si5 -1.695 1.690 -0.580 +1.23", "Si6 2.213 0.301 -2.213 +0.71", "Si7 2.212 -2.202 0.311 +0.71", "Si8 -0.311 -2.202 -2.212 +0.71", "Si9 -3.182 0.523 3.182 +0.15", "Si10 -0.523 3.180 3.180 +0.16", "Si11 -3.180 3.180 0.524 +0.16", "Si12 -3.088 -2.126 0.462 +0.35", "Si13 -0.462 -2.126 3.088 +0.35", "Si14 2.124 0.460 3.089 +0.36", "Si15 -3.089 0.461 -2.123 +0.36", "Si16 -0.459 3.083 -2.125 +0.36", "Si17 2.125 3.083 0.459 +0.36"]}, "references": {"N_Si(-1)": "One N lies 0.76 Å from a 4-fold site of Si, with 3 Si at 1.83 Å.", "Pt_Si(0)": "One Pt lies on a 4-fold site of Si, with 4 Si at 2.33 to 2.35 Å."}, "primitive_cell_Å": ["0.0000 2.7221 -2.7221", "-2.7221 -2.7221 0.0000", "0.0000 2.7221 2.7221"], "supercell_matrix": [[-3, -6, -3], [-3, 0, 3], [-3, 0, -3]], "nearest_image_Å": 16.3}, "run_times": ["r²SCAN relaxation in VASP, with core levels and a triplet's single point, 3 runs (216 atoms): 1,553 to 1,779 s each on 16 vCPUs (AMD EPYC).", "r²SCAN relaxation of the perfect cell in VASP, with core levels and Bader charges (216 atoms): 645 s on 16 vCPUs (AMD EPYC).", "r²SCAN single point in VASP, and its Bader charges in critic2 (216 atoms): 600 s on 16 vCPUs (AMD EPYC).", "r²SCAN single points without a core hole and with each, in VASP, from a semilocal warm-up, 4 runs (216 atoms): 894 to 4,771 s each on 16 vCPUs (AMD EPYC).", "HSE06 single point without a core hole, in VASP, from a semilocal warm-up, 3 runs (216 atoms): 1,399 to 1,710 s each on 16 vCPUs (AMD EPYC).", "HSE06 single point with a core hole, in VASP, from a semilocal warm-up, 4 runs (216 atoms): 1,426 to 2,453 s each on 16 vCPUs (AMD EPYC, Intel Xeon).", "PBEsol single points without a core hole and with each, in VASP, from a semilocal warm-up, 3 runs (216 atoms): 415 to 2,575 s each on 16 vCPUs (AMD EPYC).", "PBEsol single point without a core hole, in VASP, from a semilocal warm-up (216 atoms): 205 s on 16 vCPUs (AMD EPYC)."]}